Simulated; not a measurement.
{"material": "amorphous Hf₀.₉B₀.₁O₁.₉₅ on Si", "family": "amorphous insulators on silicon, germanium and other cubic channels", "design": {"channel": "Si", "host": "Hf", "guest": "B", "share": 0.1, "nitrogen": 0}, "what": "one periodic stack of amorphous Hf₀.₉B₀.₁O₁.₉₅ and Si(001), with two interfaces", "formula": "Hf34B4O90Si88", "method": "A stack is periodic, with two abrupt interfaces on Si(001), and has no native oxide, interlayer, hydrogen or fixed charge. The insulator has just enough extra anions to take the electrons of the faces' cut bonds. The insulator was melted and quenched between the faces by the learned potential PET-MAD, with every mass set to 25 u, under restraints that keep the channel whole, its back bonds free of anions, the anions apart and the film unpolarised. Then r²SCAN relaxed it for up to about eight steps at one k-point, with the channel's inner planes held, and lined up the two sides by the potentials at their atoms. The insulator's edges are medians over 6 cells of the glass alone, which PET-MAD quenched and r²SCAN relaxed. They are from PBE0 with 1/ε∞ of exact exchange, in one snapshot of PET-MAD's zero-point and 300 K vibrations. The channel's edges are HSE06's at r²SCAN's lattice, with the valence edge raised as spin–orbit coupling raises r²SCAN's. The code is our DFT code, but for the channel's lattice and spin–orbit shift and the glass's ε∞, which are VASP's.", "check_against_measurements": {"summary": "This method failed its check, against internal photoemission from one group on 12 channels and photoemission from seven groups on silicon. Between channels, a change in the insulator's conduction edge over the channel's valence edge was 0.68 eV off (root mean square), where 0.5 was allowed and predicting no change gives 0.70. A change of insulator was 0.69 eV off for electrons, against 0.64, and 0.87 for holes, against 0.92. Without silica, both were about twice as far off as predicting no change. Against internal photoemission, the conduction edges of insulators other than silica lay 0.5 eV too low on silicon, on average, and 0.5 eV too high on germanium. Barriers for holes were 0.7 eV too high on average, and Al₂O₃'s and HfO₂'s on silicon 0.9 to 2.3 eV too high. Nine of the alloy channels weren't compared, SiGe among them. The channel's gap, which the barrier for electrons subtracts, is unchecked, as are the density, the permittivity and the bonds.", "properties": {}}, "caveats": ["The potential feels no long-range field, and it sets where the ions near the interface end up, and so the interface's dipole. Melting eight pairs again in r²SCAN moved their mean barriers by up to 0.7 eV, and the standard errors leave that out.", "A stack has a gap if r²SCAN gives it over 0.3 eV at its one k-point. The others are averaged in, and the mean is unsound if they are the majority.", "By our own rule, a cell is partly crystallised if its cations' strongest Bragg peak is over half a perfect crystal's. Glassy ones have 0.15 to 0.4 of it, and some lie between.", "The hybrid's gaps of these glasses can miss those of real films by about 2 eV either way. Silica's is 9.9 eV against a measured 8.9 (Afanas'ev and Stesmans, 2000)."], "against_photoemission": "This very pair wasn't compared. In the check's HfO₂ on Si, the insulator's conduction edge over the channel's valence edge is 0.65 eV below the median of 3 series of measurements (whose values span 0.1 eV), and the barrier for holes is 1.12 eV above the median of 6 series of measurements (whose values span 0.6 eV). In the check's Hf₀.₉Si₀.₁O₂ on Si, the insulator's conduction edge over the channel's valence edge is 0.25 eV below one group's measured value, and the barrier for holes is 0.63 eV above one group's measured value. This design may miss by another amount.", "this_stack": {"electron_barrier_ev": 0.921, "hole_barrier_ev": 4.229, "r2scan_gap_at_one_k_point_ev": 1.212}, "mean_of_all_stacks": {"electron_barrier_ev": 1.274, "hole_barrier_ev": 3.879, "percent_with_a_gap": 100.0}, "partly_crystallised": false, "strongest_bragg_peak_of_the_cations": 0.347, "mean_atom_of_the_channel_faces": {"bonds_to_insulator_anions": 2.062, "bonds_to_insulator_cations": 0.0, "bonds_along_the_face": 0.0, "share_with_under_four_bonds": 0.0}, "largest_force_left_ev_angstrom": 0.101, "quench_ps": 13.8, "structure_from_learned_potential": {"lattice_angstrom": [[10.88, 0.0, 0.0], [0.0, 10.88, 0.0], [0.0, 0.0, 31.589]], "sites_fractional": [["Si", 0.0445, 0.0462, 0.436], ["Si", 0.2455, 0.2503, 0.4207], ["Si", 0.0103, 0.517, 0.4316], ["Si", 0.2255, 0.7139, 0.4328], ["Si", 0.5079, 0.0214, 0.43], ["Si", 0.723, 0.2189, 0.4311], ["Si", 0.4498, 0.4485, 0.4327], ["Si", 0.73, 0.7464, 0.4336], ["Si", 0.1139, 0.3801, 0.3848], ["Si", 0.3749, 0.1226, 0.383], ["Si", 0.1275, 0.8774, 0.3935], ["Si", 0.3675, 0.6107, 0.3892], ["Si", 0.6157, 0.3675, 0.39], ["Si", 0.8799, 0.1231, 0.3908], ["Si", 0.6161, 0.8739, 0.3886], ["Si", 0.868, 0.629, 0.3903], ["Si", 0.9938, 0.2481, 0.3442], ["Si", 0.247, 0.9931, 0.3446], ["Si", 0.9982, 0.7541, 0.3474], ["Si", 0.246, 0.4975, 0.3429], ["Si", 0.5005, 0.2495, 0.3427], ["Si", 0.7509, 0.997, 0.3464], ["Si", 0.4943, 0.7439, 0.3463], ["Si", 0.7455, 0.4981, 0.3471], ["Si", 0.125, 0.125, 0.3014], ["Si", 0.375, 0.375, 0.3014], ["Si", 0.125, 0.625, 0.3014], ["Si", 0.375, 0.875, 0.3014], ["Si", 0.625, 0.125, 0.3014], ["Si", 0.875, 0.375, 0.3014], ["Si", 0.625, 0.625, 0.3014], ["Si", 0.875, 0.875, 0.3014], ["Si", 0.0, 0.0, 0.2583], ["Si", 0.25, 0.25, 0.2583], ["Si", 0.0, 0.5, 0.2583], ["Si", 0.25, 0.75, 0.2583], ["Si", 0.5, 0.0, 0.2583], ["Si", 0.75, 0.25, 0.2583], ["Si", 0.5, 0.5, 0.2583], ["Si", 0.75, 0.75, 0.2583], ["Si", 0.125, 0.375, 0.2153], ["Si", 0.375, 0.125, 0.2153], ["Si", 0.125, 0.875, 0.2153], ["Si", 0.375, 0.625, 0.2153], ["Si", 0.625, 0.375, 0.2153], ["Si", 0.875, 0.125, 0.2153], ["Si", 0.625, 0.875, 0.2153], ["Si", 0.875, 0.625, 0.2153], ["Si", 0.0, 0.25, 0.1722], ["Si", 0.25, 0.0, 0.1722], ["Si", 0.0, 0.75, 0.1722], ["Si", 0.25, 0.5, 0.1722], ["Si", 0.5, 0.25, 0.1722], ["Si", 0.75, 0.0, 0.1722], ["Si", 0.5, 0.75, 0.1722], ["Si", 0.75, 0.5, 0.1722], ["Si", 0.125, 0.125, 0.1292], ["Si", 0.375, 0.375, 0.1292], ["Si", 0.125, 0.625, 0.1292], ["Si", 0.375, 0.875, 0.1292], ["Si", 0.625, 0.125, 0.1292], ["Si", 0.875, 0.375, 0.1292], ["Si", 0.625, 0.625, 0.1292], ["Si", 0.875, 0.875, 0.1292], ["Si", 0.0038, 0.9958, 0.0892], ["Si", 0.2513, 0.2497, 0.0878], ["Si", 0.997, 0.5066, 0.0853], ["Si", 0.2504, 0.7517, 0.0839], ["Si", 0.4977, 0.0002, 0.0843], ["Si", 0.7439, 0.2534, 0.0871], ["Si", 0.5076, 0.4987, 0.0842], ["Si", 0.7538, 0.7425, 0.0844], ["Si", 0.1321, 0.3823, 0.047], ["Si", 0.365, 0.1253, 0.0415], ["Si", 0.1177, 0.8784, 0.0415], ["Si", 0.3881, 0.6333, 0.042], ["Si", 0.6353, 0.3749, 0.038], ["Si", 0.8779, 0.1249, 0.0516], ["Si", 0.6314, 0.875, 0.0435], ["Si", 0.87, 0.6131, 0.036], ["Si", 0.0019, 0.2502, 0.011], ["Si", 0.1982, 0.0439, 0.0003], ["Si", 0.9703, 0.7757, 0.9981], ["Si", 0.2831, 0.4799, 0.0051], ["Si", 0.4753, 0.2649, 0.9987], ["Si", 0.778, 0.9903, 0.0062], ["Si", 0.5188, 0.755, 0.9958], ["Si", 0.8003, 0.4417, 0.9808], ["O", 0.8563, 0.5063, 0.7385], ["O", 0.1147, 0.4193, 0.6332], ["O", 0.3635, 0.6337, 0.7979], ["Hf", 0.6537, 0.5714, 0.916], ["O", 0.8034, 0.281, 0.57], ["O", 0.6027, 0.0147, 0.7061], ["O", 0.5257, 0.0727, 0.7946], ["O", 0.4395, 0.9824, 0.4736], ["O", 0.7003, 0.5204, 0.5107], ["O", 0.6267, 0.7981, 0.8031], ["O", 0.071, 0.4728, 0.9006], ["O", 0.3545, 0.4458, 0.6537], ["Hf", 0.7052, 0.204, 0.9255], ["O", 0.2955, 0.748, 0.4765], ["O", 0.857, 0.2502, 0.8932], ["O", 0.7917, 0.8276, 0.4712], ["O", 0.0497, 0.2008, 0.5851], ["O", 0.2999, 0.7375, 0.9148], ["Hf", 0.1997, 0.5859, 0.6515], ["O", 0.1132, 0.4985, 0.7833], ["O", 0.3075, 0.941, 0.6565], ["Hf", 0.4553, 0.0475, 0.6645], ["O", 0.854, 0.7414, 0.6782], ["O", 0.8508, 0.2225, 0.7437], ["O", 0.9355, 0.3263, 0.822], ["O", 0.1247, 0.8167, 0.7722], ["O", 0.9049, 0.33, 0.9802], ["Hf", 0.3845, 0.8577, 0.5145], ["Hf", 0.9597, 0.9336, 0.7725], ["Hf", 0.951, 0.3481, 0.6079], ["O", 0.1184, 0.1596, 0.6543], ["O", 0.3788, 0.2134, 0.6618], ["O", 0.3782, 0.3745, 0.9866], ["O", 0.5435, 0.2492, 0.7313], ["Hf", 0.5094, 0.3584, 0.6765], ["Hf", 0.3028, 0.4805, 0.7601], ["O", 0.2228, 0.5443, 0.9646], ["Hf", 0.4827, 0.6682, 0.6705], ["O", 0.0764, 0.9901, 0.61], ["O", 0.5549, 0.0407, 0.6096], ["B", 0.4829, 0.182, 0.906], ["O", 0.343, 0.688, 0.6307], ["O", 0.7061, 0.073, 0.8753], ["Hf", 0.6436, 0.8704, 0.5879], ["O", 0.7544, 0.9954, 0.5551], ["Hf", 0.9124, 0.4308, 0.8792], ["O", 0.5058, 0.4902, 0.4788], ["O", 0.2594, 0.1271, 0.8124], ["Hf", 0.067, 0.6646, 0.806], ["O", 0.4611, 0.8431, 0.8625], ["Hf", 0.9186, 0.6509, 0.5872], ["O", 0.7266, 0.4754, 0.8623], ["O", 0.3435, 0.345, 0.4456], ["Hf", 0.9646, 0.3811, 0.7618], ["Hf", 0.8396, 0.1607, 0.8344], ["O", 0.1148, 0.6182, 0.4457], ["Hf", 0.1387, 0.6308, 0.9207], ["O", 0.0951, 0.1507, 0.988], ["Hf", 0.8269, 0.395, 0.5148], ["O", 0.77, 0.2642, 0.477], ["O", 0.1801, 0.6635, 0.8545], ["Hf", 0.3785, 0.6786, 0.8604], ["O", 0.7552, 0.7269, 0.5923], ["O", 0.7093, 0.714, 0.8814], ["O", 0.8973, 0.7695, 0.7961], ["B", 0.6132, 0.556, 0.4824], ["O", 0.8407, 0.9938, 0.723], ["O", 0.0596, 0.2903, 0.717], ["Hf", 0.5779, 0.391, 0.8301], ["Hf", 0.7306, 0.8763, 0.6855], ["O", 0.608, 0.5218, 0.6634], ["Hf", 0.3898, 0.179, 0.7671], ["O", 0.0767, 0.0034, 0.7252], ["O", 0.2434, 0.9979, 0.9545], ["O", 0.7719, 0.9764, 0.6363], ["O", 0.5449, 0.2704, 0.8831], ["O", 0.9387, 0.4815, 0.5605], ["Hf", 0.235, 0.8843, 0.7189], ["O", 0.6442, 0.7077, 0.7161], ["O", 0.5047, 0.1935, 0.9504], ["Hf", 0.7572, 0.6589, 0.8254], ["O", 0.6214, 0.2567, 0.6434], ["Hf", 0.5212, 0.6885, 0.7641], ["O", 0.9269, 0.5801, 0.8383], ["O", 0.9943, 0.0078, 0.4825], ["O", 0.532, 0.8086, 0.5444], ["O", 0.8369, 0.5286, 0.9371], ["O", 0.8704, 0.8847, 0.9871], ["Hf", 0.6834, 0.128, 0.751], ["B", 0.2372, 0.0442, 0.8395], ["O", 0.9492, 0.4522, 0.4723], ["O", 0.4522, 0.5366, 0.726], ["O", 0.6203, 0.114, 0.4425], ["O", 0.5926, 0.6523, 0.9675], ["O", 0.3487, 0.041, 0.7288], ["Hf", 0.1932, 0.8502, 0.6151], ["O", 0.629, 0.6522, 0.4551], ["Hf", 0.2172, 0.3152, 0.6748], ["O", 0.2953, 0.3086, 0.7347], ["Hf", 0.7816, 0.5791, 0.6863], ["O", 0.8711, 0.2094, 0.6477], ["O", 0.4155, 0.3638, 0.8012], ["O", 0.4952, 0.5463, 0.8778], ["Hf", 0.9663, 0.1374, 0.6977], ["O", 0.8761, 0.5063, 0.6391], ["O", 0.7361, 0.0813, 0.9676], ["O", 0.69, 0.2596, 0.8067], ["Hf", 0.3593, 0.9173, 0.9176], ["O", 0.0266, 0.7348, 0.9525], ["O", 0.275, 0.8867, 0.5619], ["Hf", 0.8776, 0.9116, 0.5163], ["O", 0.4473, 0.073, 0.8897], ["O", 0.9828, 0.0551, 0.8169], ["B", 0.084, 0.1151, 0.6133], ["O", 0.5739, 0.8177, 0.6479], ["O", 0.091, 0.6842, 0.6094], ["Hf", 0.598, 0.9631, 0.8371], ["O", 0.1944, 0.5091, 0.7084], ["O", 0.7546, 0.0165, 0.7985], ["O", 0.2248, 0.9591, 0.8658], ["O", 0.152, 0.1517, 0.4454], ["O", 0.6224, 0.5542, 0.7956], ["O", 0.4005, 0.7739, 0.7214], ["O", 0.9591, 0.7776, 0.5441], ["Hf", 0.7255, 0.1438, 0.6086], ["O", 0.6835, 0.3806, 0.9485], ["O", 0.1643, 0.7624, 0.6797], ["O", 0.4661, 0.8601, 0.9638]]}, "structure_after_r2scan": {"lattice_angstrom": [[10.88, 0.0, 0.0], [0.0, 10.88, 0.0], [0.0, 0.0, 31.589]], "sites_fractional": [["Si", 0.0475, 0.0502, 0.4342], ["Si", 0.2483, 0.2535, 0.4198], ["Si", 0.0153, 0.5199, 0.4304], ["Si", 0.2302, 0.7151, 0.4325], ["Si", 0.5114, 0.0237, 0.4287], ["Si", 0.7248, 0.2211, 0.4301], ["Si", 0.4531, 0.4491, 0.4315], ["Si", 0.7308, 0.7505, 0.4316], ["Si", 0.1163, 0.3824, 0.3842], ["Si", 0.3764, 0.1243, 0.3828], ["Si", 0.1311, 0.8793, 0.394], ["Si", 0.3701, 0.6118, 0.3891], ["Si", 0.6176, 0.3685, 0.3894], ["Si", 0.8821, 0.1258, 0.3903], ["Si", 0.6167, 0.876, 0.3872], ["Si", 0.8701, 0.6307, 0.3904], ["Si", 0.9957, 0.25, 0.3437], ["Si", 0.2486, 0.9944, 0.3444], ["Si", 0.0004, 0.7556, 0.3473], ["Si", 0.2481, 0.4993, 0.3425], ["Si", 0.5017, 0.2502, 0.3423], ["Si", 0.7526, 0.9992, 0.3458], ["Si", 0.4951, 0.7444, 0.3456], ["Si", 0.7472, 0.4995, 0.3468], ["Si", 0.125, 0.125, 0.3014], ["Si", 0.375, 0.375, 0.3014], ["Si", 0.125, 0.625, 0.3014], ["Si", 0.375, 0.875, 0.3014], ["Si", 0.625, 0.125, 0.3014], ["Si", 0.875, 0.375, 0.3014], ["Si", 0.625, 0.625, 0.3014], ["Si", 0.875, 0.875, 0.3014], ["Si", 0.0, 0.0, 0.2583], ["Si", 0.25, 0.25, 0.2583], ["Si", 0.0, 0.5, 0.2583], ["Si", 0.25, 0.75, 0.2583], ["Si", 0.5, 0.0, 0.2583], ["Si", 0.75, 0.25, 0.2583], ["Si", 0.5, 0.5, 0.2583], ["Si", 0.75, 0.75, 0.2583], ["Si", 0.125, 0.375, 0.2153], ["Si", 0.375, 0.125, 0.2153], ["Si", 0.125, 0.875, 0.2153], ["Si", 0.375, 0.625, 0.2153], ["Si", 0.625, 0.375, 0.2153], ["Si", 0.875, 0.125, 0.2153], ["Si", 0.625, 0.875, 0.2153], ["Si", 0.875, 0.625, 0.2153], ["Si", 0.0, 0.25, 0.1722], ["Si", 0.25, 0.0, 0.1722], ["Si", 0.0, 0.75, 0.1722], ["Si", 0.25, 0.5, 0.1722], ["Si", 0.5, 0.25, 0.1722], ["Si", 0.75, 0.0, 0.1722], ["Si", 0.5, 0.75, 0.1722], ["Si", 0.75, 0.5, 0.1722], ["Si", 0.125, 0.125, 0.1292], ["Si", 0.375, 0.375, 0.1292], ["Si", 0.125, 0.625, 0.1292], ["Si", 0.375, 0.875, 0.1292], ["Si", 0.625, 0.125, 0.1292], ["Si", 0.875, 0.375, 0.1292], ["Si", 0.625, 0.625, 0.1292], ["Si", 0.875, 0.875, 0.1292], ["Si", 0.0048, 0.9954, 0.0892], ["Si", 0.2503, 0.2508, 0.0872], ["Si", 0.9983, 0.5061, 0.0851], ["Si", 0.2511, 0.752, 0.0839], ["Si", 0.497, 0.0009, 0.0845], ["Si", 0.7438, 0.2529, 0.0873], ["Si", 0.5087, 0.4983, 0.0838], ["Si", 0.7544, 0.7419, 0.0841], ["Si", 0.1307, 0.3828, 0.0456], ["Si", 0.3653, 0.1263, 0.0408], ["Si", 0.1208, 0.8803, 0.0408], ["Si", 0.3886, 0.6339, 0.0417], ["Si", 0.6364, 0.3724, 0.037], ["Si", 0.8786, 0.1254, 0.0521], ["Si", 0.6329, 0.878, 0.044], ["Si", 0.8746, 0.6146, 0.0348], ["Si", 0.999, 0.2497, 0.0102], ["Si", 0.1983, 0.0472, 0.9999], ["Si", 0.9727, 0.7796, 0.9986], ["Si", 0.2841, 0.4807, 0.0048], ["Si", 0.4749, 0.2669, 0.9987], ["Si", 0.7804, 0.9919, 0.0065], ["Si", 0.5199, 0.7589, 0.997], ["Si", 0.7977, 0.447, 0.9835], ["O", 0.8607, 0.5163, 0.7376], ["O", 0.1221, 0.4322, 0.6323], ["O", 0.3688, 0.6463, 0.7977], ["Hf", 0.6593, 0.5782, 0.917], ["O", 0.8093, 0.289, 0.5698], ["O", 0.6076, 0.0265, 0.707], ["O", 0.5295, 0.0862, 0.7951], ["O", 0.4448, 0.9822, 0.4729], ["O", 0.7087, 0.5261, 0.508], ["O", 0.6326, 0.8123, 0.8034], ["O", 0.0773, 0.4843, 0.8985], ["O", 0.3626, 0.4584, 0.6531], ["Hf", 0.7168, 0.2142, 0.9281], ["O", 0.3033, 0.7474, 0.4763], ["O", 0.8638, 0.2616, 0.893], ["O", 0.7896, 0.8367, 0.4689], ["O", 0.0583, 0.2172, 0.585], ["O", 0.3052, 0.7464, 0.915], ["Hf", 0.2048, 0.5995, 0.6504], ["O", 0.1188, 0.512, 0.7818], ["O", 0.3167, 0.9542, 0.6557], ["Hf", 0.4626, 0.0614, 0.6648], ["O", 0.8635, 0.7574, 0.6847], ["O", 0.8563, 0.2361, 0.7438], ["O", 0.941, 0.3374, 0.8217], ["O", 0.1312, 0.8277, 0.7712], ["O", 0.8953, 0.3245, 0.9792], ["Hf", 0.3965, 0.856, 0.5132], ["Hf", 0.9662, 0.9434, 0.772], ["Hf", 0.9557, 0.3619, 0.6073], ["O", 0.1244, 0.174, 0.6543], ["O", 0.3849, 0.2264, 0.6609], ["O", 0.3787, 0.3762, 0.985], ["O", 0.549, 0.2606, 0.7308], ["Hf", 0.5163, 0.3704, 0.6764], ["Hf", 0.3101, 0.4935, 0.7599], ["O", 0.2251, 0.5478, 0.9641], ["Hf", 0.489, 0.6792, 0.6711], ["O", 0.0915, 0.0058, 0.6082], ["O", 0.5627, 0.0496, 0.6103], ["B", 0.493, 0.1888, 0.9055], ["O", 0.3496, 0.6999, 0.6306], ["O", 0.7133, 0.0869, 0.8761], ["Hf", 0.6519, 0.8792, 0.5884], ["O", 0.7608, 0.0032, 0.5554], ["Hf", 0.9166, 0.4424, 0.8804], ["O", 0.5125, 0.4906, 0.4776], ["O", 0.2648, 0.1413, 0.8126], ["Hf", 0.0719, 0.6755, 0.8062], ["O", 0.4652, 0.8505, 0.8616], ["Hf", 0.9281, 0.6616, 0.584], ["O", 0.7321, 0.4865, 0.8614], ["O", 0.3463, 0.3471, 0.4451], ["Hf", 0.9692, 0.3933, 0.7621], ["Hf", 0.8455, 0.1731, 0.8349], ["O", 0.1191, 0.6204, 0.4459], ["Hf", 0.1445, 0.6399, 0.9214], ["O", 0.0923, 0.1507, 0.9866], ["Hf", 0.8328, 0.3988, 0.5128], ["O", 0.7717, 0.2694, 0.476], ["O", 0.1844, 0.6751, 0.8542], ["Hf", 0.3826, 0.6874, 0.8608], ["O", 0.7692, 0.7401, 0.597], ["O", 0.7174, 0.722, 0.8821], ["O", 0.9039, 0.7828, 0.7973], ["B", 0.6177, 0.5596, 0.4806], ["O", 0.8447, 0.0087, 0.7239], ["O", 0.0661, 0.3035, 0.7175], ["Hf", 0.5825, 0.4029, 0.8314], ["Hf", 0.7365, 0.8894, 0.6864], ["O", 0.6159, 0.5336, 0.6636], ["Hf", 0.3951, 0.1924, 0.7674], ["O", 0.0817, 0.0151, 0.724], ["O", 0.2477, 0.0058, 0.9535], ["O", 0.7803, 0.9879, 0.6373], ["O", 0.5491, 0.2793, 0.8823], ["O", 0.9433, 0.4896, 0.5595], ["Hf", 0.2406, 0.8964, 0.7183], ["O", 0.6474, 0.7197, 0.7161], ["O", 0.5099, 0.1994, 0.9498], ["Hf", 0.7622, 0.6708, 0.8261], ["O", 0.6274, 0.2661, 0.6436], ["Hf", 0.5285, 0.7028, 0.765], ["O", 0.9317, 0.5887, 0.8371], ["O", 0.9952, 0.0147, 0.4812], ["O", 0.5458, 0.8126, 0.5444], ["O", 0.8413, 0.5328, 0.9371], ["O", 0.8711, 0.8864, 0.9865], ["Hf", 0.689, 0.1407, 0.7519], ["B", 0.2419, 0.0567, 0.8392], ["O", 0.9568, 0.4524, 0.4715], ["O", 0.4587, 0.5494, 0.7261], ["O", 0.6233, 0.1157, 0.4425], ["O", 0.5947, 0.6594, 0.9672], ["O", 0.353, 0.0547, 0.7287], ["Hf", 0.2048, 0.8634, 0.6137], ["O", 0.6287, 0.6591, 0.4544], ["Hf", 0.2242, 0.3289, 0.6744], ["O", 0.3031, 0.3221, 0.7337], ["Hf", 0.7899, 0.5942, 0.6861], ["O", 0.8779, 0.2209, 0.6476], ["O", 0.4212, 0.3761, 0.8006], ["O", 0.5005, 0.5545, 0.8771], ["Hf", 0.9725, 0.1515, 0.698], ["O", 0.8867, 0.5217, 0.6392], ["O", 0.7384, 0.0828, 0.9676], ["O", 0.6958, 0.2721, 0.8069], ["Hf", 0.3666, 0.9251, 0.9184], ["O", 0.0299, 0.7404, 0.9523], ["O", 0.2894, 0.8922, 0.5609], ["Hf", 0.8768, 0.9204, 0.5132], ["O", 0.4629, 0.0768, 0.8887], ["O", 0.9879, 0.0668, 0.8154], ["B", 0.0933, 0.1306, 0.6128], ["O", 0.5812, 0.8277, 0.6482], ["O", 0.097, 0.6996, 0.6074], ["Hf", 0.6013, 0.9791, 0.8387], ["O", 0.2033, 0.5225, 0.7071], ["O", 0.7568, 0.0297, 0.7994], ["O", 0.2315, 0.9707, 0.8652], ["O", 0.1543, 0.1556, 0.4446], ["O", 0.6269, 0.5671, 0.7954], ["O", 0.4047, 0.7862, 0.7216], ["O", 0.9582, 0.7823, 0.5393], ["Hf", 0.7331, 0.1536, 0.6084], ["O", 0.682, 0.3921, 0.9471], ["O", 0.1703, 0.777, 0.6783], ["O", 0.4691, 0.8654, 0.9644]]}, "definitions": "The barrier for holes is the channel's valence edge less the insulator's, and that for electrons is the insulator's conduction edge less the channel's. By our own rule, the glass's valence edge passes over one filled level for every 20 anions, which in oxides usually puts it 0.2 to 0.7 eV under the highest, and with nitrogen can put it further. Its conduction edge passes over up to as many empty levels that are spread over fewer than ten atoms.", "run_times": ["r²SCAN and HSE06 on the channel's crystal in our DFT code (8 atoms): 26 s on 16 vCPUs (Intel Xeon).", "melt, quench and vibrations of the glass with PET-MAD, 6 runs (103 atoms): 1,745 to 2,161 s each on 4 vCPUs (AMD EPYC).", "r²SCAN relaxation of the glass in our DFT code, 6 runs (103 atoms): 133 to 695 s each on 16 vCPUs (AMD EPYC, Intel Xeon).", "levels of the glass in our DFT code, once with HSE06 and twice with dielectric-dependent PBE0, 6 runs (103 atoms): 471 to 980 s each on 16 vCPUs (AMD EPYC).", "melt and quench of the insulator on the channel with PET-MAD, 10 runs (216 atoms): 718 to 1,140 s each on 16 vCPUs (Intel Xeon).", "r²SCAN relaxation of the stack in our DFT code, 10 runs (216 atoms): 165 to 324 s each on 16 vCPUs (AMD EPYC, Intel Xeon)."]}